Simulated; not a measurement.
{"material": "amorphous SiO₂/largely crystalline HfO₂ with an oxide layer of 75% Be and 25% Sc", "family": "dipole layers between amorphous silica and largely crystalline hafnia", "design": {"dopant": "Sc", "codopant": "Be", "share": 75}, "added_cations_1e14_per_cm2": {"Be": 5.44, "Sc": 1.81}, "method": "Learned potentials made this structure. NEP89 quenched the two films, and PET-MAD relaxed them, and then, with every mass set to 25 u, melted the middle of the stack at 5000 K, held it at 3200 K for 4.5 ps, cooled it to 1400 K in 9 ps and then to 100 K, and relaxed it. r²SCAN at 500 eV (PAW, Γ point, dipole correction) then relaxed it for up to 12 steps, towards 0.12 eV/Å. Atoms tagged 0 stayed where the potentials put them, and those tagged 2 moved as one body. The undoped stacks' and crystalline oxides' values were calculated beforehand in the DFT code, with the same PAW files. A threshold shift is the vacuum step of a blank, which is the same stack with a layer of HfO₂, less this stack's.", "check_against_measurements": "This method missed its check: for six elements, differences between mean shifts were 0.32 V off, where 0.25 was allowed and predicting no change gives 0.44. That supports a large change's direction, and not its size. The other quantities are unchecked. No measured shift was compared for Be. Measured with Sc alone, in other stacks: −0.05 V for a whole film of its oxide, with fixed charge taken out (Adachi et al., ECS Transactions 11(4), 157, 2007).", "limits": "There is no silicon channel, gate metal or fixed charge, and the layer was put at the interface by hand. The potentials have no explicit long-range electrostatics. PET-MAD's energies favour large dipoles more than r²SCAN's do, so it probably exaggerates differences between layers. The slab's free faces can set its gap. The melt's height is fixed by an assumed volume for each oxide, which the added thickness mostly repeats.", "note": "This is one small glass. Its step scatters from glass to glass by 0.6 to 1.2 V, depending on the layer, so only the mean of many is a prediction. A state's shares are as the DFT code divides it among the atoms, and another division would give other shares.", "zero_of_the_shifts": "The blank only adds HfO₂ to HfO₂, which should shift nothing, yet its vacuum step lies 0.26 ± 0.05 V from that of the stack with no layer, for an unknown cause. So the zero of these shifts is unsure by about that much, and those from the blank were mostly more negative than the measured ones.", "threshold_shift_of_all_cells_V": {"mean": 0.051, "standard_error": 0.065, "cells": 128, "mean_from_the_stack_with_no_layer": 0.316}, "r2SCAN": {"vacuum_step_hafnia_less_silica_eV": -2.183, "slab_gap_eV": 3.647, "highest_filled_state_shares": {"O": 0.94, "Si": 0.0, "Hf": 0.01, "Be": 0.04, "Sc": 0.0}, "lowest_empty_state_shares": {"O": 0.39, "Si": 0.0, "Hf": 0.61, "Be": 0.0, "Sc": 0.0}, "threshold_shift_V": 0.887, "largest_force_left_eV_per_angstrom": 0.111, "dopants": {"Be": {"effective_coordination_number": 2.93, "oxygen_bond_angstrom": 1.572, "share_of_its_oxygens_on_Si": 0.56, "share_of_its_oxygens_on_Hf": 0.62}, "Sc": {"effective_coordination_number": 4.66, "oxygen_bond_angstrom": 2.077, "share_of_its_oxygens_on_Si": 0.36, "share_of_its_oxygens_on_Hf": 0.73}}, "Si_O_Si_bridges": 41, "oxygens_on_one_Si": 14, "O_O_bonds": 0}, "structure_from_the_learned_potentials": {"cell_angstrom": [10.5, 10.5, 28.0], "elements": "O O Si O O O O Si O O O Si O O O Si O Si Si O O O O O O O Si O Si Si O O O Si O O Si O Si O Si O O O O Si O O Si O Si O O O O Si O O Si O O Si Si O O Si Si O Si Si O O O O Hf O O O O O O O O O Hf Hf O Hf Hf O O Hf O Hf O O O Hf O Hf Hf O O O O O O Hf Hf O O O Hf Hf O O Hf O Hf O O Hf O O O Hf O O O O Hf Hf O Hf O O O Hf O O O O Hf Hf O Be O O Sc Be O O O O Be Sc Be O Be O Be", "tags": "10001001100001100100101100100110101011111001100111110011100001001111001122121112221222121112211211212121222122111212121122221221111222112111212111111111111111111", "positions_angstrom": [[6.209, 8.596, 9.93], [10.329, 9.98, 5.503], [3.38, 1.358, 6.206], [6.757, 5.049, 8.4], [0.906, 9.362, 9.916], [6.169, 8.656, 5.703], [4.841, 9.188, 7.885], [2.806, 10.15, 13.608], [5.472, 5.983, 13.539], [3.032, 5.545, 5.278], [8.821, 7.913, 5.579], [7.364, 7.682, 6.246], [7.902, 3.769, 6.431], [8.471, 7.329, 10.266], [2.596, 2.62, 10.22], [0.332, 0.782, 6.321], [10.494, 8.426, 7.611], [3.908, 2.227, 9.284], [10.331, 9.633, 8.7], [9.469, 2.91, 8.427], [8.842, 4.632, 10.293], [4.723, 3.605, 9.027], [4.68, 6.562, 8.809], [4.855, 1.365, 10.302], [10.488, 4.592, 6.723], [1.016, 7.548, 5.312], [9.973, 3.724, 9.69], [3.54, 8.05, 5.94], [9.413, 3.357, 6.866], [6.102, 5.12, 12.365], [2.421, 4.916, 11.563], [0.295, 0.471, 7.925], [10.293, 2.5, 10.72], [10.304, 8.426, 5.981], [1.789, 5.987, 13.897], [1.853, 0.997, 5.886], [2.116, 8.824, 10.857], [8.107, 5.314, 16.758], [2.421, 3.304, 11.683], [7.734, 5.651, 12.28], [10.183, 2.376, 12.316], [9.912, 2.078, 5.999], [6.963, 6.157, 5.943], [5.662, 5.444, 10.833], [0.784, 4.606, 9.195], [3.625, 4.202, 6.044], [1.872, 6.428, 7.443], [2.454, 9.898, 12.036], [7.743, 8.382, 9.346], [3.495, 8.579, 10.04], [5.374, 5.123, 9.271], [9.849, 1.002, 13.038], [3.558, 1.579, 7.813], [3.666, 2.724, 5.354], [3.508, 2.652, 12.704], [4.807, 8.191, 9.18], [4.296, 0.434, 13.679], [4.324, 0.111, 5.739], [2.386, 6.914, 5.96], [5.187, 4.408, 6.411], [7.48, 7.823, 7.846], [8.443, 6.418, 15.556], [4.714, 9.126, 6.284], [2.556, 3.998, 7.267], [9.165, 5.398, 14.475], [9.101, 4.993, 12.888], [1.492, 6.035, 12.315], [1.167, 2.964, 12.723], [6.7, 4.818, 6.789], [1.29, 4.928, 7.679], [7.181, 7.317, 15.201], [8.777, 9.664, 9.214], [6.51, 5.772, 22.658], [1.26, 8.526, 20.897], [3.195, 3.423, 17.166], [1.252, 5.799, 20.706], [4.52, 10.092, 16.848], [1.792, 0.825, 14.184], [1.532, 9.621, 16.984], [4.764, 8.528, 20.885], [4.762, 0.553, 20.7], [6.51, 0.522, 22.653], [9.719, 7.383, 15.825], [3.007, 5.774, 22.652], [10.012, 9.646, 21.195], [8.258, 1.809, 22.29], [2.988, 4.782, 18.933], [8.259, 7.058, 22.287], [1.242, 0.313, 18.494], [5.064, 2.221, 17.42], [9.993, 2.158, 15.289], [4.76, 1.811, 22.284], [4.758, 3.277, 20.895], [4.529, 0.613, 18.62], [6.626, 4.668, 19.019], [10.01, 8.211, 22.722], [4.844, 4.738, 17.008], [8.466, 0.412, 18.481], [6.508, 8.214, 22.709], [4.898, 6.035, 18.576], [4.76, 7.063, 22.279], [8.356, 9.31, 17.189], [6.508, 2.963, 22.719], [7.71, 2.18, 18.032], [1.256, 3.274, 20.894], [10.007, 5.769, 22.658], [8.266, 8.523, 20.897], [5.348, 1.688, 12.211], [10.005, 4.393, 21.187], [10.006, 2.961, 22.715], [6.65, 7.219, 18.214], [1.795, 6.631, 16.826], [8.362, 6.121, 18.692], [3.006, 4.394, 21.187], [6.992, 0.957, 12.954], [3.013, 8.213, 22.709], [2.971, 8.343, 16.483], [10.013, 0.521, 22.666], [8.178, 1.113, 14.536], [4.911, 7.769, 15.736], [3.007, 2.962, 22.714], [3.013, 9.646, 21.184], [8.265, 0.547, 20.709], [4.761, 5.798, 20.702], [9.91, 4.574, 19.072], [1.258, 1.81, 22.286], [3.014, 0.522, 22.651], [6.793, 2.544, 15.364], [3.879, 7.589, 18.164], [6.421, 10.117, 18.801], [6.682, 3.533, 17.135], [6.51, 4.394, 21.189], [8.256, 3.27, 20.895], [1.257, 7.06, 22.286], [10.062, 9.883, 19.174], [2.749, 8.858, 14.524], [8.257, 5.797, 20.706], [1.019, 5.658, 18.575], [6.75, 10.42, 15.522], [3.042, 9.919, 19.16], [1.255, 0.551, 20.706], [2.734, 1.83, 18.294], [6.516, 9.646, 21.184], [6.317, 8.856, 16.833], [3.355, 2.591, 15.371], [0.012, 2.588, 16.658], [10.394, 5.648, 12.198], [10.294, 1.563, 17.817], [5.148, 1.168, 15.503], [2.655, 2.186, 14.043], [1.092, 4.032, 16.83], [1.692, 7.439, 11.582], [9.036, 3.397, 12.873], [6.028, 3.525, 12.478], [0.174, 0.786, 14.514], [0.741, 5.756, 15.447], [9.429, 9.006, 16.056], [10.08, 7.035, 18.563], [8.291, 5.946, 10.673], [9.618, 10.162, 15.075], [5.689, 6.948, 14.697]]}, "structure_after_r2SCAN": {"cell_angstrom": [10.5, 10.5, 28.0], "elements": "O O Si O O O O Si O O O Si O O O Si O Si Si O O O O O O O Si O Si Si O O O Si O O Si O Si O Si O O O O Si O O Si O Si O O O O Si O O Si O O Si Si O O Si Si O Si Si O O O O Hf O O O O O O O O O Hf Hf O Hf Hf O O Hf O Hf O O O Hf O Hf Hf O O O O O O Hf Hf O O O Hf Hf O O Hf O Hf O O Hf O O O Hf O O O O Hf Hf O Hf O O O Hf O O O O Hf Hf O Be O O Sc Be O O O O Be Sc Be O Be O Be", "tags": "10001001100001100100101100100110101011111001100111110011100001001111001122121112221222121112211211212121222122111212121122221221111222112111212111111111111111111", "positions_angstrom": [[6.23, 8.567, 9.941], [10.329, 9.98, 5.503], [3.38, 1.358, 6.206], [6.757, 5.049, 8.4], [0.914, 9.334, 9.912], [6.169, 8.656, 5.703], [4.841, 9.188, 7.885], [3.007, 9.954, 13.559], [5.608, 5.779, 13.548], [3.032, 5.545, 5.278], [8.821, 7.913, 5.579], [7.364, 7.682, 6.246], [7.902, 3.769, 6.431], [8.461, 7.22, 10.227], [2.689, 2.47, 10.226], [0.332, 0.782, 6.321], [10.494, 8.426, 7.611], [3.993, 2.177, 9.266], [10.331, 9.633, 8.7], [9.469, 2.91, 8.427], [8.915, 4.513, 10.392], [4.723, 3.605, 9.027], [4.697, 6.544, 8.854], [5.01, 1.314, 10.214], [10.488, 4.592, 6.723], [1.016, 7.548, 5.312], [10.045, 3.652, 9.695], [3.54, 8.05, 5.94], [9.413, 3.357, 6.866], [6.253, 4.976, 12.347], [2.634, 4.785, 11.516], [0.295, 0.471, 7.925], [10.399, 2.369, 10.632], [10.304, 8.426, 5.981], [1.984, 5.906, 13.782], [1.853, 0.997, 5.886], [2.134, 8.742, 10.805], [8.482, 5.05, 16.668], [2.579, 3.173, 11.68], [7.873, 5.528, 12.309], [10.356, 2.213, 12.226], [9.912, 2.078, 5.999], [6.963, 6.157, 5.943], [5.805, 5.379, 10.834], [0.816, 4.58, 9.199], [3.625, 4.202, 6.044], [1.872, 6.428, 7.443], [2.503, 9.74, 12.038], [7.759, 8.333, 9.355], [3.514, 8.583, 9.992], [5.393, 5.103, 9.287], [10.095, 0.813, 12.935], [3.558, 1.579, 7.813], [3.666, 2.724, 5.354], [3.689, 2.507, 12.672], [4.835, 8.18, 9.171], [4.482, 0.284, 13.586], [4.324, 0.111, 5.739], [2.386, 6.914, 5.96], [5.187, 4.408, 6.411], [7.48, 7.823, 7.846], [8.762, 6.159, 15.454], [4.714, 9.126, 6.284], [2.556, 3.998, 7.267], [9.45, 5.166, 14.349], [9.275, 4.788, 12.746], [1.655, 5.902, 12.204], [1.293, 2.861, 12.643], [6.7, 4.818, 6.789], [1.29, 4.928, 7.679], [7.481, 7.038, 15.137], [8.791, 9.623, 9.252], [6.916, 5.519, 22.568], [1.666, 8.273, 20.807], [3.585, 3.171, 17.11], [1.658, 5.545, 20.616], [4.887, 9.859, 16.774], [2.05, 0.656, 14.181], [1.909, 9.372, 16.909], [5.17, 8.275, 20.795], [5.169, 0.3, 20.61], [6.917, 0.269, 22.563], [10.032, 7.131, 15.732], [3.414, 5.52, 22.561], [10.419, 9.393, 21.104], [8.664, 1.556, 22.2], [3.379, 4.511, 18.854], [8.665, 6.805, 22.197], [1.636, 0.066, 18.408], [5.451, 1.978, 17.362], [10.252, 1.945, 15.22], [5.166, 1.558, 22.194], [5.165, 3.024, 20.805], [4.915, 0.364, 18.537], [7.029, 4.408, 18.94], [10.416, 7.958, 22.632], [5.229, 4.487, 16.932], [8.871, 0.149, 18.381], [6.914, 7.96, 22.619], [5.29, 5.787, 18.49], [5.166, 6.81, 22.189], [8.725, 9.056, 17.086], [6.914, 2.71, 22.628], [8.104, 1.914, 17.936], [1.662, 3.021, 20.804], [10.413, 5.516, 22.568], [8.672, 8.27, 20.807], [5.54, 1.55, 12.116], [10.411, 4.14, 21.097], [10.413, 2.708, 22.625], [7.027, 6.962, 18.133], [2.13, 6.352, 16.696], [8.758, 5.863, 18.601], [3.413, 4.141, 21.097], [7.163, 0.796, 12.892], [3.419, 7.96, 22.618], [3.302, 8.061, 16.402], [10.419, 0.268, 22.576], [8.462, 0.885, 14.412], [5.238, 7.558, 15.694], [3.414, 2.709, 22.624], [3.419, 9.392, 21.093], [8.672, 0.294, 20.619], [5.167, 5.545, 20.612], [10.308, 4.316, 18.971], [1.664, 1.556, 22.196], [3.42, 0.268, 22.561], [7.13, 2.291, 15.292], [4.196, 7.292, 18.092], [6.812, 9.856, 18.713], [7.065, 3.269, 17.062], [6.916, 4.141, 21.099], [8.662, 3.017, 20.804], [1.663, 6.807, 22.196], [10.462, 9.625, 19.084], [3.061, 8.655, 14.46], [8.663, 5.544, 20.615], [1.416, 5.395, 18.471], [7.091, 10.154, 15.417], [3.436, 9.664, 19.075], [1.662, 0.298, 20.615], [3.131, 1.579, 18.235], [6.923, 9.393, 21.094], [6.681, 8.62, 16.762], [3.777, 2.323, 15.33], [0.352, 2.349, 16.566], [10.588, 5.44, 12.086], [10.685, 1.298, 17.712], [5.498, 0.904, 15.419], [3.091, 1.879, 14.041], [1.464, 3.753, 16.741], [1.764, 7.299, 11.439], [9.175, 3.186, 12.804], [6.204, 3.379, 12.398], [0.443, 0.608, 14.442], [1.025, 5.487, 15.334], [9.776, 8.768, 15.932], [10.475, 6.77, 18.478], [8.302, 5.844, 10.663], [9.937, 9.931, 14.959], [5.98, 6.723, 14.662]]}, "run_times": ["melt and quench of 2 cells with the learned potential PET-MAD, 64 runs (161 atoms): 1,920 to 4,810 s each on 4 vCPUs (AMD EPYC, Intel Xeon).", "r²SCAN relaxation, 128 runs (161 atoms): 111 to 1,269 s each on 16 vCPUs (AMD EPYC, Intel Xeon).", "HSE06 single point, 4 runs (161 atoms): 605 to 812 s each on 16 vCPUs (AMD EPYC, Intel Xeon)."]}